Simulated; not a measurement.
{"formula": "SrCa7Mn5Ti3O23", "space_group": "P1", "property": "orbital make-up of the electronic states", "method": {"name": "r²SCAN+U (U = 1.7 eV on Mn and 1.4 eV on Ti), with Löwdin's projections of the states", "program": "our DFT code", "known_error": "In our tests on eleven compounds of Cr to Ni, VASP's U, which acts on other orbitals than our DFT code's, gave the d states 1 to 9 points more of the valence edge, in one made the lowest empty state another band's, and moved the d states' centre up by up to 0.4 eV and the anion's p down by up to 0.6 in the five where those were compared, while another choice of orbitals often changes a share by 10 to 60% of itself."}, "notes": ["Our DFT code projects the states on free atoms' orbitals, made orthogonal by Löwdin's method, and our own script averages over energy, so counts and shares are approximate.", "A shell's centre is the mean energy of the middle 80% of its filled states, over all its element's atoms, and its marks are the means around their 10% and 90% points. Its count includes its share of the bonds, so a formally empty shell has one too.", "What a shell has below the lowest energy that is counted, as in the 2s bands of N, O and F, is left out, so its count can be short.", "Energies are from the Fermi level, and states are counted down to −12 eV. A shell may have gaps between its marks, so its centre is a mean and needn't be a level. Weight in a distant band can pull a mark far out, and the centre too.", "The U lowers the filled states of the shell that it acts on and raises the empty ones, so these figures depend on its size.", "Densities of states are of both spins, and are converged to about 5%, except beside narrow peaks and in dips. Those at the Fermi level are averaged over about 0.1 eV, so beside a steep edge they take in its tail.", "The rest of the states lies in shells that aren't named, such as most elements' outer s, or in no orbital, as between the atoms. Most metals' empty p shells aren't projected on, so their neighbours' counts and shares take in part of that weight.", "The empty d shells of Sr and Ca are projected on for the shares, and not for the counts.", "The d shells of Sr and Ca are wide enough to take in part of the neighbours' states, so their weight at the Fermi level can be too high.", "The remaining notes are on the crystal's structure and ground state.", "r²SCAN+U can choose the wrong magnetic order, or give one to a crystal that really has none."], "caution": "The crystal's structure or ground state is in some doubt; see the notes after the results.", "structure": {"cell": {"a": 7.61, "b": 7.592, "c": 7.578, "alpha": 90.14, "beta": 89.72, "gamma": 90.17}, "sites": [["Sr", "1a", 0.0103, -0.0006, 0.0131], ["Ca", "1a", 0.5282, 0.0126, 0.0045], ["Ca", "1a", 0.5058, 0.4909, -0.0199], ["Ca", "1a", 0.5414, 0.0038, 0.5224], ["Ca", "1a", 0.4943, 0.4759, 0.4955], ["Ca", "1a", 1.0199, -0.0012, 0.5233], ["Ca", "1a", 0.9893, 0.4854, 0.4798], ["Ca", "1a", 0.9781, 0.485, -0.0206], ["Mn", "1a", 0.2635, 0.2435, 0.2539], ["Mn", "1a", 0.7544, 0.2456, 0.2533], ["Mn", "1a", 0.7611, 0.245, 0.7484], ["Mn", "1a", 0.7607, 0.74, 0.2489], ["Mn", "1a", 0.7605, 0.7413, 0.7471], ["Ti", "1a", 0.2588, 0.246, 0.7533], ["Ti", "1a", 0.243, 0.7341, 0.244], ["Ti", "1a", 0.2667, 0.7428, 0.7504], ["O", "1a", 0.0082, 0.2203, 0.7775], ["O", "1a", 0.0107, 0.2801, 0.2198], ["O", "1a", 0.0137, 0.7678, 0.7751], ["O", "1a", 0.0184, 0.6971, 0.2059], ["O", "1a", 0.2428, 0.4945, 0.8003], ["O", "1a", 0.2934, 0.2082, 0.0067], ["O", "1a", 0.228, 0.2855, 0.5006], ["O", "1a", 0.3188, 0.4942, 0.2241], ["O", "1a", 0.2483, 0.7024, 0.496], ["O", "1a", 0.2856, 0.994, 0.7119], ["O", "1a", 0.2332, 0.9914, 0.289], ["O", "1a", 0.3228, 0.7809, 0.0088], ["O", "1a", 0.519, 0.7105, 0.7105], ["O", "1a", 0.5073, 0.2106, 0.2955], ["O", "1a", 0.5156, 0.2685, 0.7203], ["O", "1a", 0.7279, 0.2771, 1.0013], ["O", "1a", 0.7543, 0.9887, 0.217], ["O", "1a", 0.7306, 0.9929, 0.7773], ["O", "1a", 0.7963, 0.2089, 0.5005], ["O", "1a", 0.7231, 0.4955, 0.294], ["O", "1a", 0.7906, 0.7832, 0.4966], ["O", "1a", 0.7969, 0.4932, 0.7188], ["O", "1a", 0.725, 0.7056, 0.9992]], "relaxed_in": "r²SCAN+U (U = 1.7 eV on Mn and 1.4 eV on Ti)", "starting_structure": "a calculated one from the Materials Project"}, "values": {"filled_shells": {"Mn 3d": {"electrons_per_atom": 4.8, "centre_eV": -4.77, "lower_mark_eV": -6.5, "upper_mark_eV": -1.9}, "Ti 3d": {"electrons_per_atom": 2.0, "centre_eV": -4.66, "lower_mark_eV": -5.9, "upper_mark_eV": -2.8}, "O 2p": {"electrons_per_atom": 5.1, "centre_eV": -3.6, "lower_mark_eV": -5.8, "upper_mark_eV": -1.8}}, "states_at_the_fermi_level_per_eV_per_atom": 0.044, "mean_states_per_eV_per_atom_in_ranges_from_the_fermi_level": {"−1.5 to 0 eV": 0.051, "−0.3 to 0 eV": 0.049, "0 to 0.3 eV": 0.057, "0 to 1.5 eV": 0.081}, "shares_at_the_fermi_level_percent": {"Mn 3d": 54, "O 2p": 36, "Ti 3d": 1, "Ca 3d": 1, "the rest": 8}, "states_at_the_fermi_level_per_eV_per_atom_of_its_element": {"Sr 4d": 0.002, "Ca 3d": 0.002, "Mn 3d": 0.19, "Ti 3d": 0.006, "O 2p": 0.027}}, "ground_state": {"method": "r²SCAN+U", "program": "our DFT code", "energy_above_hull_meV_per_atom": 40, "magnetic_order": "ferromagnetic"}, "notes_on_the_results": {"notes": ["Within 1.5 eV of the Fermi level the density of states, per eV and atom and averaged over about 0.1 eV, is highest (0.49) at the lower end of that range. Unaveraged, it is under 0.002, as in a gap or a very light band, from about −1.13 to −0.73 eV.", "The remaining notes are on the crystal's structure and ground state.", "The crystal's relaxation moved far from the starting structure.", "The electrons with a U may settle in several states, and this is the lowest that a search found in this cell.", "The ground state's Fermi level lies about 0.8 eV above a gap of about 0.4 eV, with 1 electron between them for every 39 atoms.", "The crystal comes out as a metal with its U, which suits insulators: a U favours moments, and an order of charges or orbitals that would open a gap can be missed."]}, "run_times": {"this_property": ["Our DFT code, r²SCAN+U single point with density of states, 2 runs (39 atoms, 5×5×5 k-mesh, 9×9×9 k-mesh for the density of states, spin-polarised): 32 to 49 min each on 16 vCPUs (Intel Xeon).", "Of these, the runs added for the analysis of the shells (methods run: r²SCAN+U) used 8.6 vCPU-hours.", "Of these, the runs added for the analysis of the Fermi level (methods run: r²SCAN+U) used 13 vCPU-hours.", "A calculation may also rest on runs that weren't added for it."]}}